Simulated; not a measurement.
{"formula": "CuBSeS", "space_group": "I2_12_12_1", "property": "surface energy and band edges", "of": {"face": "(0 1 1)", "terminations": ["S, with B at 0.33 Å beneath it as cut", "Cu, with Se at 0.49 Å beneath it as cut"]}, "method": {"name": "r²SCAN on a slab, with HSE06 for the band edges that are marked so", "program": "dft", "known_error": "In our tests on ten faces, ionisation energies were on average 0.4 eV off in HSE06 and 0.8 in r²SCAN, and up to 1.1 and 1.7 too low (MgO), and seven faces' affinities 0.3 and 0.4 eV off on average, and up to 0.9 and 1.2; the surface energy is untested."}, "notes": ["The band edges are the crystal's own, and leave out the face's states in the gap, which either side may hold.", "The cut breaks 7.4 Cu–S (2.29 Å), 3.7 B–Se (2.09 Å) and 3.7 Cu–Se (2.37 Å) bonds per nm², for the two new faces together.", "The slab's two sides differ, so its energy and stress are their means, and any pair of numbers is in the order of the terminations.", "The slab is bare and stoichiometric. A learned potential (PET-OMat) chose its cut and starting positions, from which r²SCAN relaxed it, with its middle held. A reconstruction may have been missed.", "The remaining notes are on the crystal's structure and ground state.", "r²SCAN puts Cu's and Ag's filled d levels too high, so such a compound's gap is typically 0.6 to 1.1 eV too narrow, and can close."], "values": {"mean_surface_energy_J_per_m2": 0.47, "ionisation_energy_eV": [5.52, 4.84], "electron_affinity_eV": [3.68, 3.01], "ionisation_energy_hse06_eV": [6.05, 5.36], "electron_affinity_hse06_eV": [3.47, 2.77], "empty_surface_states_below_conduction_bottom_eV": 0.19, "mean_tensile_surface_stress_averaged_over_directions_N_per_m": -0.3, "outer_atoms_move_out_from_slab_middle_A": [{"S": -0.2}, {"Cu": -0.52}]}, "structure": {"cell": {"a": 5.032, "b": 5.237, "c": 9.355}, "sites": [["Cu", "4c", 0, 0.25, 0.1079], ["B", "4c", 0, 0.25, 0.6181], ["Se", "4a", 0.2905, 0, 0.25], ["S", "4b", 0.25, 0.5593, 0]], "relaxed_in": "r²SCAN", "starting_structure": "a calculated one from the Open Quantum Materials Database", "slab": {"atoms": 40, "thickness_A": 22.8, "surface_cell": {"a": 5.03, "b": 5.92, "gamma": 64.9}}}, "ground_state": {"method": "r²SCAN", "program": "dft", "energy_above_hull_meV_per_atom": 37, "magnetic_order": "none"}, "run_times": {"this_property": ["The learned potential PET-OMat, first guess at the structure, which DFT may not use (8 atoms): 8 s on 4 vCPUs (AMD EPYC).", "The learned potential PET-OMat, screening and relaxations of candidate slabs, 3 runs (at most 128 atoms): from 83 s (1 face) to 5.2 min (14 faces) on 16 vCPUs (AMD EPYC), summing to 8.3 min.", "r²SCAN single point, 8 runs (cell with vacuum): from 10 s (24 atoms, 16 k-points) to 45 s (72 atoms, 12 k-points) on 16 vCPUs (AMD EPYC), summing to 3.0 min.", "r²SCAN single point, 6 runs: from 9 s (8 atoms, 112 k-points) to 33 s (24 atoms, 16 k-points, cell with vacuum) on 4 vCPUs (AMD EPYC), summing to 1.9 min.", "r²SCAN relaxation in a fixed cell, 6 runs (cell with vacuum): from 14 s (24 atoms, 9 k-points, 6 steps) to 68 s (72 atoms, 10 k-points, 5 steps) on 16 vCPUs (AMD EPYC), summing to 3.2 min.", "r²SCAN single point with band energies, 3 runs (cell with vacuum): from 60 s (40 atoms, 16 k-points, bands at 38 k-points) to 1.7 min (72 atoms, 12 k-points, bands at 18 k-points) on 16 vCPUs (AMD EPYC), summing to 3.7 min.", "r²SCAN single point with band energies, 2 runs (8 atoms, bands at 1 k-point): 7 s (75 k-points) and 7 s (4×4×4 k-mesh) on 4 vCPUs (AMD EPYC).", "HSE06 single point with band energies (8 atoms, 75 k-points, bands at 5 k-points): 14 s on 16 vCPUs (AMD EPYC).", "HSE06 single point, 3 runs (cell with vacuum): from 47 s (24 atoms, 9 k-points) to 3.5 min (48 atoms, 8 k-points) on 16 vCPUs (AMD EPYC), summing to 5.1 min.", "Together these used 6.5 vCPU-hours.", "These runs were for 3 cuts of its faces together."]}}